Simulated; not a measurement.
{"film": "amorphous Ga–Zn oxide (Ga:Zn = 1:1)", "defect": "one H in an oxygen vacancy", "method": "Plane-wave PAW DFT in VASP 6.6.1, with the potentials In_d, Ga_d_GW, Zn, O and H, at 450 eV, in a periodic amorphous cell of about 72 metal atoms, made self-consistent at the one k-point (¼, ¼, ¼). Each run begins with a rough one in PBEsol, which in a charged cell gives a BRMIX warning, as it starts from neutral atoms. Every run is a single point at a structure that r²SCAN relaxed in our DFT code, in a cell that a learned potential had quenched. A defect's structure is a minimum from a search about one site. It needn't be the lowest there, nor its charge the stable one. The cell has one defect for about 100 O, and a uniform background cancels any charge. Its O are matched to the perfect film's by the least movement, which also names any vacant site, and a distance from the defect is from the nearest of that site and its H. r²SCAN and LAK are meta-GGAs, and HSE06 is a screened hybrid. A shift is a core electron's binding energy, as XPS sees it, less its element's mean in the perfect cell. An initial-state shift has no hole, and is that of the depth of r²SCAN's 1s level, for the metals too. A shift with the hole comes from the cost in total energy of taking an electron from one atom's O 1s, In 3d, Ga 2p or Zn 2p shell and out of the cell, while the valence electrons relax, without spin, and the atoms and the other core electrons are held. That cost less the 1s level's depth is set against its mean over eight O, or two atoms of that metal, drawn at random from the perfect cell, and the difference is added to the initial-state shift. A defect's cell is aligned with the perfect one on the levels of the half of the atoms that lie furthest from the defect. The atoms described are any hydroxyl's O, the nearest metal to any H on metal and, where electrons are trapped, the nearby metal or pair of metals whose spheres gain most s electrons in r²SCAN. Beside an H, those must also match the metals that hold the electrons in our DFT code. If that leaves no O or no metal, the most changed one is added, which is that within 4 Å whose 1s level the defect moves most, up or down. In, Ga and Zn count as bonded to O within 2.65, 2.35 and 2.5 Å, and to H within 2.45, 2.2 and 2.25, and H to O within 1.3.", "film's_making": "The film is modelled by 8 cubic, periodic and stoichiometric cells of 162 atoms, with no surface and no hydrogen of their own. A learned potential cooled each from a melt, at 10 K/ps from 1,900 to 700 K, at no pressure. r²SCAN relaxed the cells to zero pressure, though a cube keeps a shear stress of about 1 GPa, and aged them: it put a vacancy (neutral, and +2) or a proton at each O, or a hydride beside each metal atom, relaxed, undid that and relaxed again, and kept any form that was over 0.04 eV lower with no O–O or metal–metal bond. A wider search can still find lower ones. A sputtered or ALD film isn't made so, and its structure may differ.", "known_errors": "An initial-state shift can have the wrong sign beside a defect: in our first 450 or so defects, r²SCAN's hole added 0.4 to 1.0 eV at a hydroxyl, and took 0.3 to 1.0 eV from a metal with trapped electrons, 0.2 ± 0.1 from a hydride's metal and 0.1 ± 0.2 from an O beside a vacancy. Beside a charged defect that was alone, with no free carriers, the shifts would be roughly 0.2 eV higher for each positive charge and lower for each negative one, which can be 100% of them, and that isn't added. The few drawn atoms leave the zero of the shifts with a hole unsure by about 0.04 eV, or 8% of a shift of 0.5 eV. In five defects' cells, a cutoff of 600 eV or four k-points moved r²SCAN's shifts by at most 0.01 eV, or 2% of their mean size. Between gases, such shifts were within about 5% of those of PySCF with all electrons, though each metal had only two or three gases. No larger cell was tried, and no second code has repeated a film.", "lab_check": "Against hydroxyls' measured O 1s shifts in eight crystalline hydroxides and oxyhydroxides, r²SCAN's were 14% (0.16 eV) off on average, mostly too small, which passes our bar of 25%. LAK's and HSE06's were 12% off. In amorphous InGaZnO₄, ZnGa₂O₄ and ZnAl₂O₄, seven separations of O 1s from a metal's line, less the same in that metal's own oxide, were 92% (0.23 eV) off in r²SCAN, which misses that bar, though the sources themselves scatter by 0.1 to 0.3 eV. The shifts of metal–metal bonds in GaSe and InSe had the right sign and were 33% too small, but are too few for a test. No shift at a vacancy or a hydride was checked.", "series": "XPS shifts: single H atoms in oxygen vacancies in amorphous Ga–Zn oxide (Ga:Zn = 1:1)", "cell": {"name": "cell 4, site 106", "atoms_with_no_defect": "Ga36 Zn36 O90", "side_Å": 12.64, "film's_density_g/cm³": 5.17}, "charge": "+1", "hydrogen_is": "H on metal", "metals_about_the_vacant_site_in_the_perfect_film": "GaZn2", "atoms_within_4_Å_of_the_defect_or_described_below,_by_their_numbers_in_this_cell,_xyz_in_Å": "the vacant site: 0.01 0.25 0.30; H 161: 0.00 0.00 0.00; Zn 36: 1.61 0.46 -0.14; Zn 38: -0.66 -1.37 -0.70; O 141: -0.64 2.98 0.48; O 84: -2.09 0.91 2.15; Ga 24: -0.95 2.29 2.12; O 117: 2.67 -1.03 -0.51; O 103: 1.47 2.10 -1.46; Ga 33: -0.26 2.81 -1.32; O 128: -2.03 -1.90 1.27; O 122: -2.35 -1.21 -1.66; O 143: 2.87 1.51 1.08; O 73: 0.13 -2.04 -2.57; O 83: 0.65 2.10 3.01; O 106: -0.20 -3.35 -0.20; Ga 3: -3.14 -0.45 1.46; O 104: -1.37 1.97 -2.53; Zn 50: -2.72 0.51 -2.38; Ga 26: 2.21 2.75 2.33", "atoms": [{"line": "O 1s of atom 83", "is": "the most changed O within 4 Å", "neighbours_(and_how_many_O_each_metal_has)": "Ga at 1.83 Å (4 O), Ga at 1.84 Å (4 O), Ga at 1.93 Å (4 O)", "from_the_defect_Å": 3.35, "in_the_perfect_film": "Ga at 1.84 Å (4 O), Ga at 1.88 Å (4 O), Ga at 1.93 Å (4 O)", "moved_from_there_Å": 0.2, "initial-state_shift_in_r²SCAN_eV": 0.35, "of_which_the_change_from_the_perfect_film_eV": -0.2, "shift_with_the_hole_eV": {"r²SCAN": 0.58, "LAK": 0.59, "HSE06": 0.62}}, {"line": "Zn 2p of atom 38", "is": "the nearest metal to an H on metal", "neighbours": "O at 1.95, 2.09, 2.14 and 2.46 Å; H at 1.67 Å; nearest metal Zn at 2.88 Å", "from_the_defect_Å": 1.67, "in_the_perfect_film": "O at 1.92, 1.98, 2.11, 2.28 and 2.32 Å; nearest metal Zn at 2.82 Å", "moved_from_there_Å": 0.19, "initial-state_shift_in_r²SCAN_eV": 0.76, "of_which_the_change_from_the_perfect_film_eV": 0.6, "shift_with_the_hole_eV": {"r²SCAN": 0.56, "LAK": 0.55, "HSE06": 0.54}}], "other_atoms_within_4_Å": {"columns": "the atom (and its neighbours), its distance from the defect in Å, its initial-state shift in r²SCAN, and the change in that from the perfect film, in eV", "rows": ["Zn 36 (3 O and 1 H, was 4 O) 1.67 0.86 0.80", "O 141 (Ga2Zn, was Ga2Zn2) 2.81 0.20 0.10", "O 84 (Ga2Zn) 2.88 -0.08 -0.05", "Ga 24 (4 O) 2.90 0.41 0.52", "O 117 (GaZn2) 2.90 -0.48 -0.02", "O 103 (Ga2Zn2) 2.94 0.89 0.01", "Ga 33 (4 O) 3.04 0.56 0.12", "O 128 (GaZn3) 3.06 0.07 -0.01", "O 122 (GaZn3) 3.12 -0.22 -0.04", "O 143 (GaZn3) 3.23 0.56 -0.04", "O 73 (GaZn3) 3.28 0.09 0.14", "O 106 (Ga2Zn2) 3.36 0.47 0.02", "Ga 3 (4 O) 3.42 -0.12 0.07", "O 104 (Ga2Zn) 3.49 0.60 0.17", "Zn 50 (4 O) 3.65 -0.01 -0.05", "Ga 26 (4 O) 3.90 -0.08 -0.15"]}, "initial-state_shifts_in_r²SCAN_of_the_cell's_89_O": {"mean_change_from_the_perfect_film_of_the_11_within_4_Å_eV": 0.01, "greatest_eV": {"here": 1.03, "at_the_same_sites_in_the_perfect_film": 1.13}, "number_over_+0.8_eV": {"here": 2, "at_the_same_sites_in_the_perfect_film": 2}}, "rough_addition_to_the_shifts_beside_the_defect_if_it_were_alone,_with_no_background_or_free_carriers,_as_a_point_charge_in_the_film's_calculated_static_permittivity_eV": 0.24, "mean_seconds_for_one_hole_on_16_vCPUs,_with_the_last_two_starting_from_r²SCAN's_orbitals": {"the start in PBEsol": 272, "r²SCAN": 393, "LAK": 424, "HSE06": 3004}, "run_times": ["r²SCAN ground state, with core levels and field gradients, in VASP, 2 runs (162 atoms): 352 to 618 s each on 16 vCPUs (AMD EPYC).", "single points with a core hole in r²SCAN, then LAK, then HSE06, in VASP, 2 runs (162 atoms): 3,174 to 5,016 s each on 16 vCPUs (Intel Xeon).", "LAK ground state, with core levels and field gradients, in VASP (162 atoms): 692 s on 16 vCPUs (AMD EPYC).", "HSE06 ground state, with core levels and field gradients, in VASP (162 atoms): 2,636 s on 16 vCPUs (AMD EPYC)."]}